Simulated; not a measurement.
{"formula": "LaAlV2O8", "space_group": "P-3m1", "property": "refractive index and optical absorption", "method": {"name": "r²SCAN by independent particles, moved to HSE06's gap, without excitons, local fields, phonons or spin–orbit coupling", "program": "dft", "known_error": "In our tests on 54 crystals with direct gaps over 1.2 eV, it missed the refractive index measured below the gap by 3% on average, while Abbe numbers were about a quarter too high, and absorption near the edge was often only half the measured."}, "notes": ["r²SCAN misplaces the f levels of La, so the transitions from or to them are unreliable.", "The onsets share the error of HSE06's gap. In our tests on 35 oxides of early transition metals to which it gave over 4 eV, HSE06's gap was always wider than the measured one, mostly an edge of absorption, by 1.0 eV on average.", "The remaining notes are on the crystal's structure and ground state.", "In our tests on thirteen oxides of pentavalent V, the gap in r²SCAN was from 13% narrower than the measured one to 30% wider, and more often wider."], "values": {"refractive_index_at_long_wavelengths": 1.98, "electronic_permittivity": 3.92, "refractive_index_at_589_nm": 2.03, "refractive_index_at_589_nm_by_polarisation": {"across c": 2.02, "along c": 2.04}, "birefringence_at_long_wavelengths": 0.025, "birefringence_at_589_nm": 0.02, "abbe_number": 28, "onset_of_direct_absorption_at_1_per_μm_eV": 4.99, "onset_above_band_gap_eV": 0.17, "onset_of_direct_absorption_at_10_per_μm_eV": 5.22, "direct_absorption_at_589_nm_per_μm": 0, "efficiency_of_an_ideal_solar_cell_0.5_μm_thick_by_direct_absorption_percent": 0.0}, "structure": {"cell": {"a": 5.386, "c": 6.493}, "sites": [["La", "1a", 0, 0, 0], ["Al", "1b", 0, 0, 0.5], ["V", "2d", "1/3", "2/3", 0.2443], ["O", "2d", "1/3", "2/3", 0.9888], ["O", "6i", 0.1566, 0.8434, 0.3179]], "relaxed_in": "r²SCAN", "starting_structure": "a calculated one from the Alexandria database"}, "ground_state": {"method": "r²SCAN", "program": "dft", "energy_above_hull_meV_per_atom": 39, "magnetic_order": "none"}, "notes_on_the_results": {"notes": ["Every transition is moved up by 1.21 eV, which makes the least direct gap 4.85 eV, as in HSE06. The band gap in HSE06 is 4.82 eV, and without phonons nothing is absorbed between the two.", "The transition across r²SCAN's least direct gap, at Γ, is forbidden or nearly so: its Kane energy 2|p|²/m is under 0.01 eV. The first transition at that point whose mean Kane energy is 1 eV or more lies 0.39 eV higher.", "Some polarisation reaches 1 per μm at 4.99 eV, and at 5.37 eV all of them do, a spread of 0.38 eV. By axis, it is first reached at 4.99 eV across c and 5.37 eV along c.", "Up to 12 eV, the mean ε₂, smoothed by 0.1 eV, has peaks of 4.6 at 5.7 eV, 5.5 at 7.7 eV, 4.9 at 9.5 eV and 4.2 at 10.2 eV."]}, "run_times": {"this_property": ["HSE06 single point with band energies (12 atoms, 36 k-points, bands at 4 k-points): 11 s on 16 vCPUs (AMD EPYC).", "r²SCAN single point with independent-particle optics, 2 runs (12 atoms, 135 k-points): 12 s (1 k-point for the optics, 44 empty bands) and 5.2 min (58 empty bands, k·p interpolation between the k-points) on 4 vCPUs (AMD EPYC).", "Together these used 24 vCPU-minutes."]}}